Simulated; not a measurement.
{"formula": "BaLaAu2", "space_group": "Pmn2_1", "property": "optical response and colour of a metal", "method": {"name": "r²SCAN", "program": "dft", "known_error": "In our tests on 21 metals, its reflectance near 633 nm missed the measured one by 4 percentage points in the median, but by 19 to 28 in copper, TiN and AuAl₂, and in an earlier test by 38 in VN."}, "notes": ["The spectrum is that of independent particles, without local fields or spin–orbit coupling. The free electrons' damping isn't calculated, but taken as 0.1 eV. The transitions between bands are smeared by 0.1 eV, and their lifetimes, which would smooth peaks and dips, are left out.", "A reflectance is a flat surface's at normal incidence, and the colour is that of its mirror reflection in daylight. They and ε are means over polarisations. The film is free-standing and has that mean ε, and the sunlight is AM1.5G. The sphere is far smaller than the wavelength, and a value for a range is a mean over photon energy. The dip is the lowest clear local minimum from 390 to 750 nm, and its place is only rough.", "r²SCAN puts the filled d bands of Au too high, so any transitions from them begin too low, in a true metal by some tenths of an eV. r²SCAN misplaces the f levels of La, so the transitions from or to them are unreliable.", "The lowest plasmon is taken as the first energy at which ε₁ rises through zero with an ε₂ under 2, or under 5 if that zero is sharp. The strongest peak of energy loss can lie far higher. Over 8 eV ε₁ often grazes zero, so the plasmon can be many eV wide, and another zero could have counted. Its energy hasn't been tested against measurement."], "structure": {"cell": {"a": 5.017, "b": 7.997, "c": 6.051}, "sites": [["Ba", "2a", 0, 0.0608, 0], ["La", "2a", 0, 0.5579, 0.1994], ["Au", "2a", 0, 0.2441, 0.5027], ["Au", "2a", 0, 0.6801, 0.6939]], "relaxed_in": "r²SCAN", "starting_structure": "a calculated one from the Open Quantum Materials Database"}, "values": {"unscreened_plasma_energy_of_free_electrons_eV": 2.84, "least_unscreened_plasma_energy_over_polarisations_eV": 2.54, "polarisation_of_plasmon_and_onset": "along c", "lowest_plasmon_eV": 10.27, "interband_onset_eV": null, "reflectance_percent": {"450 nm": 26, "550 nm": 49, "633 nm": 55, "650 nm": 57}, "permittivity_at_633_nm": {"ε1": -5.1, "ε2": 9.2}, "dip_in_reflectance": {"wavelength_nm": 440, "reflectance_percent": 25}, "interband_ε2": {"0.5 eV": 74, "0.75 eV": 48, "1 eV": 34, "1.25 eV": 23, "1.5 eV": 16, "2 eV": 8.8, "3 eV": 7.2, "5 eV": 6.2}, "plasmonic_quality_−ε1/ε2_at_633_nm": 0.55, "colour_CIELAB": {"L*": 75, "a*": -3, "b*": 24, "C*": 24}, "sunlight_absorbed_by_an_opaque_piece_percent": 43, "daylight_through_a_10_nm_film_percent": 47, "width_of_hyperbolic_range_eV": 0.0, "absorption_of_a_small_sphere_in_water_um2_per_um3": {"400 to 700 nm": 30, "700 to 1350 nm": 6.9}, "mean_interband_ε2_from_800_to_2500_nm": 36}, "ground_state": {"method": "r²SCAN", "program": "dft", "energy_above_hull_meV_per_atom": 22, "magnetic_order": "none"}, "notes_on_the_results": {"notes": ["The free electrons' plasma energy is 2.84 eV (2.8 along a, 2.5 along b and 3.1 along c). The plasmon is given for light polarised along c, where the crystal conducts best. That polarisation's ε₁ first rises through zero at 2.73 eV, but with an ε₂ of 4.7 that is too damped to count as a plasmon. With such a loss a zero counts only if its width is under a fifth of its energy, and this one's width is 0.61 eV. The lowest zero that is sharp, or has little loss, is the plasmon at 10.27 eV.", "Up to 8 eV, the mean ε₂ of the transitions between bands has local peaks of 8.5 at 3.2 eV and 6.7 at 4.8 eV. For light polarised along c, the ε₂ of the transitions between bands is already over 1 at 0.3 eV, the lowest energy that is looked at, so no onset is given. A clear window, in which it stays under 1 just above the plasmon, is looked for only where the plasmon lies under 5 eV.", "At 633 nm, depending on the polarisation, it reflects 53% along a, 55% along b and 58% along c, a contrast of 5 points.", "Between 0.5 and 5 eV, a small sphere of it in water absorbs with its most prominent peak at 2.56 eV, where its cross-section for each volume is 44 μm² per μm³ and ε is −2.0 + 4.9i for the polarisation that absorbs most. By 5 eV that cross-section has risen further, to 64. The sphere's plasmon needs ε₁ near −3.5 and a small ε₂.", "From 3.31 eV to 4.27 eV, ε₁ is negative for one polarisation and positive for another, and that is the widest of several such stretches. But to count as hyperbolic it has to be larger in size than ε₂ in both, and no such range is 0.05 eV wide. Within that stretch it comes nearest at 3.92 eV, where ε is 1.5 + 5.8i along a, 2.2 + 4.7i along b and −2.0 + 5.3i along c."]}, "run_times": {"this_property": ["r²SCAN single point with independent-particle optics (8 atoms, 240 k-points, 120-point k-mesh for the optics, 160 bands, k·p interpolation between the k-points): 2.7 min on 4 vCPUs (AMD EPYC)."]}}